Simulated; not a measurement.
{"formula": "Er(IO3)3·2H2O", "space_group": "P-1", "property": "band gap", "method": {"name": "HSE06, without phonons or spin–orbit coupling, but for the values that name the coupling", "program": "our DFT code", "known_error": "In our tests on crystals other than halides to which it gave 4 to 6 eV, HSE06 missed 14 measured band gaps by 0.4 eV on average, nearly always too narrow, and 28 edges of absorption by as much, either way."}, "notes": ["HSE06's band edges were sought on its k-mesh, at points where the ground state's bands lie at or near their edges, and where its own levels pointed to a narrower gap. So a place that symmetry doesn't fix is usually taken from those bands, and is only rough.", "Real 4f levels can lie within the gap, and absorb light below it.", "Coordinates of k are in the reciprocal axes of the conventional cell.", "The remaining notes are on the crystal's structure and ground state.", "Er is calculated as trivalent, with its 4f electrons held in the core, so their moment and levels are left out. Its PAW file is pslibrary's, regenerated with an added f projector that was set by agreement with VASP.", "The ground state's values with spin–orbit coupling are our DFT code's without it, plus the changes that VASP finds in r²SCAN, since our DFT code can't add it with our PAW files that hold 4f electrons in the core."], "structure": {"cell": {"a": 7.245, "b": 7.402, "c": 9.255, "alpha": 79.38, "beta": 84.27, "gamma": 71.41}, "sites": [["Er", "2i", 0.227, 0.1597, 0.176], ["H", "2i", 0.0207, 0.5756, 0.1311], ["H", "2i", 0.1927, 0.5432, 0.2385], ["H", "2i", 0.3722, 0.2606, 0.4325], ["H", "2i", 0.3236, 0.0658, 0.4778], ["I", "2i", 0.1649, 0.7517, 0.4857], ["I", "2i", 0.2351, 0.9015, 0.865], ["I", "2i", 0.4012, 0.3464, 0.8045], ["O", "2i", 0.0774, 0.9756, 0.3514], ["O", "2i", 0.1122, 0.7237, 0.8589], ["O", "2i", 0.1349, 0.4807, 0.1785], ["O", "2i", 0.1908, 0.9178, 0.0605], ["O", "2i", 0.2105, 0.2812, 0.9304], ["O", "2i", 0.2572, 0.4342, 0.6447], ["O", "2i", 0.2852, 0.1916, 0.4136], ["O", "2i", 0.3199, 0.6042, 0.3559], ["O", "2i", 0.34, 0.82, 0.5719], ["O", "2i", 0.4841, 0.7407, 0.8829], ["O", "2i", 0.4942, 0.9015, 0.2293]], "relaxed_in": "r²SCAN+rVV10", "starting_structure": "a calculated one from the Materials Project"}, "values": {"band_gap_eV": 5.19, "gap_type": "indirect", "valence_top_at": "near k = (0.31, 0.34, 0.44)", "conduction_bottom_at": "Γ", "least_direct_gap_eV": 5.23, "least_direct_gap_at": "near k = (0.21, 0.23, 0.26)", "band_gap_with_spin_orbit_eV": 5.13, "least_direct_gap_with_spin_orbit_eV": 5.17}, "ground_state": {"method": "r²SCAN+rVV10", "program": "our DFT code", "energy_above_hull_meV_per_atom": 0, "band_gap_eV": 4.14, "band_gap_with_spin_orbit_eV": 4.09, "magnetic_order_without_4f_moments": "none"}, "notes_on_the_results": {"notes": ["The gap with spin–orbit coupling is HSE06's, less the 0.06 eV that the coupling takes from the gap in VASP's r²SCAN on this structure. That is only an estimate. The least direct gap with it is estimated in the same way. The coupling can't be added in our DFT code, since our PAW files with 4f electrons in the core are only scalar-relativistic."]}, "run_times": {"this_property": ["Our DFT code, HSE06 single point with band energies (38 atoms, 12 k-points, bands at 9 k-points): 6.8 min on 16 vCPUs (AMD EPYC)."]}}